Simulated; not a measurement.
{"material": "amorphous Al₀.₇Ta₀.₃O₁.₅₄N₀.₁₇ on GaN", "family": "amorphous insulators on GaN and silicon carbide", "design": {"channel": "GaN", "host": "Al", "guest": "Ta", "share": 0.3, "nitrogen": 0.1}, "what": "one cell of amorphous Al₀.₇Ta₀.₃O₁.₅₄N₀.₁₇", "formula": "Al30Ta13N7O67", "method": "Quenched from the melt with the learned potential PET-MAD, which also gave the vibrations, and relaxed with its cell in r²SCAN (our DFT code). The gap with vibrations is from one snapshot, so its difference from the gap at rest is noisy. A gap is at Γ. It passes over one filled level for every 20 anions, and up to as many empty ones that are spread over fewer than ten atoms. The number of empty levels that are passed over is 3 in r²SCAN, 3 in HSE06, and in dielectric-dependent PBE0 3 at rest and 1 in the snapshot. So those four gaps may not all end on the same level. With 1 empty level passed over in each, and the same filled ones, the gaps would be 4.01, 5.07, 6.30 and 6.49 eV. Our DFT code is version 0.2.0, and VASP is version 6.6.1, in our patched build r10. PET-MAD gives forces in two ways, as the gradient of its energy and by a quicker direct prediction, which needn't agree with it. This cell was quenched with the gradient, and the glasses in the method's own check against measurements with the direct forces. The optical permittivity is from r²SCAN in VASP.", "check_against_measurements": {"summary": "Barriers for holes were compared with 18 photoemission values from three groups, mostly of simple oxides on GaN. A change of insulator within one group's values was 0.63 eV off, against 1.03 eV for predicting no change, but among the metal oxides alone it was hardly better than predicting no change. Barriers for electrons failed the same check (1.6 eV off, no better than no change), and oxynitrides, the interface's own dipole and the other properties are unchecked.", "properties": {"barrier for holes": {"bar": "missed, with an error in a change of 0.63 eV, where 0.5 was allowed and predicting no change gives 1.03", "least_change_taken_as_resolved": "0.65 eV"}}, "failed": {"barrier for electrons": "an error in a change of 1.63 eV, against a bar of 0.50 and 1.60 for predicting no change"}}, "known_limit": "Against 12 measured cases on GaN and SiC, ten of this method's conduction edges were within about 0.8 eV, as often high as low. MgO's was about 3 eV too low, and that of an oxide of Al and Ti 1.5 eV too high. So a change in the barrier for electrons between insulators was no better than predicting none.", "caveats": ["By our own rule, a cell is partly crystallised if its cations' strongest Bragg peak is over half a perfect crystal's. Glassy ones have 0.15 to 0.4 of it, and some lie between.", "The hybrid's gaps of these glasses can miss those of real films by about 2 eV either way. Silica's is 9.9 eV against a measured 8.9 (Afanas'ev and Stesmans, 2000), and MgO's barriers on GaN are 2.3 eV for holes and 0.1 for electrons, against a measured 1.2 and 2.8 (Supardan and colleagues, 2019)."], "quench_ps": 13.8, "partly_crystallised": false, "density_g_cm3": 4.771, "optical_permittivity_zz": 3.305, "gap_ev": {"r2scan": 4.267, "hse06": 5.33, "dielectric_dependent_pbe0": 6.57, "dielectric_dependent_pbe0_with_vibrations": 6.49}, "cations": {"Al": {"anions_around": 4.3, "median_bond_angstrom": 1.798}, "Ta": {"anions_around": 5.462, "median_bond_angstrom": 1.961}}, "largest_force_left_ev_angstrom": 0.045, "structure_from_learned_potential": {"lattice_angstrom": [[11.472, 0.0, 0.0], [0.0, 11.472, 0.0], [0.0, 0.0, 11.472]], "sites_fractional": [["O", 0.9529, 0.1541, 0.04], ["O", 0.6939, 0.864, 0.5837], ["N", 0.5671, 0.4571, 0.0979], ["O", 0.9891, 0.2861, 0.2149], ["N", 0.5959, 0.1306, 0.4901], ["O", 0.3758, 0.339, 0.6102], ["O", 0.1576, 0.6995, 0.9546], ["Ta", 0.1212, 0.1093, 0.7028], ["O", 0.9754, 0.4902, 0.0757], ["O", 0.9031, 0.7251, 0.8734], ["O", 0.5102, 0.1677, 0.6887], ["N", 0.5733, 0.679, 0.4532], ["O", 0.2641, 0.4969, 0.8065], ["O", 0.2218, 0.4262, 0.4133], ["Al", 0.2998, 0.3597, 0.745], ["O", 0.0749, 0.8099, 0.7344], ["Al", 0.2536, 0.3132, 0.515], ["Al", 0.3298, 0.5364, 0.3879], ["O", 0.5171, 0.7003, 0.6978], ["O", 0.2978, 0.6738, 0.3064], ["O", 0.8721, 0.9934, 0.1817], ["Ta", 0.644, 0.049, 0.6239], ["Ta", 0.5159, 0.3721, 0.2292], ["Al", 0.2579, 0.3996, 0.098], ["Ta", 0.7549, 0.7498, 0.9522], ["O", 0.6077, 0.2432, 0.2616], ["Al", 0.1524, 0.0709, 0.4477], ["O", 0.746, 0.8299, 0.0884], ["O", 0.8852, 0.7432, 0.6205], ["Al", 0.75, 0.9126, 0.2183], ["Al", 0.1303, 0.7871, 0.089], ["Al", 0.5866, 0.5542, 0.7662], ["O", 0.8141, 0.0578, 0.5967], ["O", 0.485, 0.5777, 0.8837], ["Ta", 0.9714, 0.1172, 0.2192], ["O", 0.2569, 0.8636, 0.1379], ["Al", 0.488, 0.9914, 0.2476], ["O", 0.9623, 0.5336, 0.7351], ["N", 0.4836, 0.47, 0.3691], ["O", 0.329, 0.5194, 0.0359], ["Ta", 0.0214, 0.8348, 0.582], ["O", 0.7143, 0.5994, 0.9872], ["Al", 0.3177, 0.2154, 0.2947], ["N", 0.9828, 0.2041, 0.7018], ["O", 0.7914, 0.6121, 0.4641], ["Al", 0.4588, 0.6936, 0.5595], ["O", 0.1635, 0.461, 0.2015], ["O", 0.8278, 0.1255, 0.364], ["O", 0.7085, 0.1562, 0.7534], ["Ta", 0.3078, 0.6253, 0.8918], ["Al", 0.1024, 0.3683, 0.3114], ["Al", 0.4707, 0.2267, 0.5499], ["Al", 0.7745, 0.7731, 0.4767], ["O", 0.7135, 0.8068, 0.3249], ["O", 0.9891, 0.4871, 0.3322], ["O", 0.3834, 0.8324, 0.5504], ["O", 0.8884, 0.0065, 0.8427], ["Al", 0.635, 0.7976, 0.7113], ["O", 0.1614, 0.38, 0.6412], ["O", 0.8965, 0.8754, 0.4556], ["Al", 0.0484, 0.7808, 0.8784], ["Al", 0.4071, 0.7998, 0.1402], ["O", 0.0407, 0.8828, 0.9959], ["O", 0.3081, 0.0967, 0.0176], ["O", 0.2326, 0.225, 0.7888], ["O", 0.3584, 0.0742, 0.2476], ["Al", 0.8577, 0.1111, 0.7394], ["Al", 0.9048, 0.0324, 0.4698], ["O", 0.7969, 0.3459, 0.0273], ["O", 0.3322, 0.626, 0.5132], ["O", 0.6459, 0.4054, 0.8482], ["O", 0.4493, 0.8522, 0.304], ["O", 0.5463, 0.1475, 0.9494], ["Ta", 0.9594, 0.3363, 0.0255], ["O", 0.5215, 0.69, 0.1745], ["Al", 0.4801, 0.5861, 0.0514], ["O", 0.1971, 0.1712, 0.5594], ["Ta", 0.2781, 0.7909, 0.4231], ["O", 0.2558, 0.9881, 0.6965], ["O", 0.0583, 0.7033, 0.1866], ["Ta", 0.3723, 0.8875, 0.7284], ["O", 0.1634, 0.3044, 0.0188], ["O", 0.4747, 0.9427, 0.1013], ["O", 0.9288, 0.3975, 0.5484], ["Ta", 0.006, 0.3802, 0.6911], ["O", 0.1308, 0.7549, 0.489], ["Al", 0.8709, 0.4802, 0.4314], ["O", 0.9826, 0.3531, 0.867], ["O", 0.4075, 0.939, 0.8751], ["Al", 0.0395, 0.5565, 0.1974], ["O", 0.6612, 0.8391, 0.8579], ["Al", 0.986, 0.0269, 0.9551], ["O", 0.1713, 0.2233, 0.3449], ["O", 0.6371, 0.0158, 0.2632], ["N", 0.3635, 0.3186, 0.1867], ["O", 0.3765, 0.2278, 0.4324], ["O", 0.4269, 0.3261, 0.8351], ["O", 0.3055, 0.7433, 0.7735], ["Al", 0.2082, 0.1841, 0.936], ["Al", 0.8684, 0.6468, 0.7356], ["Al", 0.5698, 0.745, 0.3113], ["Al", 0.6881, 0.4464, 0.9971], ["O", 0.3921, 0.7209, 0.0112], ["Al", 0.2568, 0.018, 0.1426], ["O", 0.0233, 0.0603, 0.37], ["N", 0.0476, 0.0015, 0.5795], ["Ta", 0.5661, 0.252, 0.828], ["O", 0.534, 0.938, 0.6916], ["O", 0.5867, 0.4851, 0.6228], ["O", 0.7169, 0.6478, 0.756], ["Ta", 0.6218, 0.5165, 0.4657], ["Al", 0.4474, 0.0353, 0.9813], ["O", 0.2334, 0.9474, 0.3998], ["O", 0.1148, 0.0595, 0.1635], ["Al", 0.6781, 0.1433, 0.3501], ["O", 0.7339, 0.4145, 0.3976], ["O", 0.1115, 0.0763, 0.8781]]}, "structure_after_r2scan": {"lattice_angstrom": [[11.661, 0.196, 0.086], [0.196, 11.216, 0.04], [0.086, 0.04, 11.532]], "sites_fractional": [["O", 0.9573, 0.1522, 0.0481], ["O", 0.6959, 0.8653, 0.5799], ["N", 0.5725, 0.4547, 0.0916], ["O", 0.9912, 0.285, 0.2181], ["N", 0.5972, 0.1406, 0.489], ["O", 0.3704, 0.3441, 0.612], ["O", 0.1577, 0.6979, 0.9609], ["Ta", 0.1148, 0.1054, 0.6978], ["O", 0.9763, 0.497, 0.0782], ["O", 0.8961, 0.7289, 0.8736], ["O", 0.5122, 0.1752, 0.6873], ["N", 0.5698, 0.6747, 0.4504], ["O", 0.2598, 0.4991, 0.8122], ["O", 0.2242, 0.4232, 0.412], ["Al", 0.2967, 0.3602, 0.7494], ["O", 0.0707, 0.7859, 0.7368], ["Al", 0.2487, 0.3178, 0.5252], ["Al", 0.3357, 0.5305, 0.3901], ["O", 0.5119, 0.7085, 0.6954], ["O", 0.3041, 0.669, 0.3066], ["O", 0.8768, 0.9848, 0.1878], ["Ta", 0.6435, 0.0541, 0.6218], ["Ta", 0.5229, 0.3734, 0.2256], ["Al", 0.2622, 0.3983, 0.0987], ["Ta", 0.7479, 0.7597, 0.9488], ["O", 0.6149, 0.2404, 0.2532], ["Al", 0.164, 0.09, 0.4237], ["O", 0.74, 0.8369, 0.0865], ["O", 0.8846, 0.7356, 0.6171], ["Al", 0.7534, 0.9094, 0.2201], ["Al", 0.1318, 0.793, 0.0918], ["Al", 0.5853, 0.5555, 0.7652], ["O", 0.811, 0.0606, 0.5973], ["O", 0.4826, 0.5778, 0.8797], ["Ta", 0.9691, 0.1123, 0.2254], ["O", 0.2592, 0.8624, 0.1405], ["Al", 0.4919, 0.9906, 0.241], ["O", 0.9354, 0.5206, 0.7499], ["N", 0.4902, 0.4601, 0.374], ["O", 0.3341, 0.5174, 0.0367], ["Ta", 0.0218, 0.825, 0.5864], ["O", 0.7085, 0.6057, 0.9809], ["Al", 0.329, 0.221, 0.298], ["N", 0.9745, 0.206, 0.7035], ["O", 0.7878, 0.6092, 0.464], ["Al", 0.4571, 0.6908, 0.5581], ["O", 0.1633, 0.4612, 0.1992], ["O", 0.8253, 0.1182, 0.3638], ["O", 0.7043, 0.1564, 0.7545], ["Ta", 0.3076, 0.6264, 0.8953], ["Al", 0.1042, 0.3682, 0.3085], ["Al", 0.4693, 0.2336, 0.5493], ["Al", 0.7825, 0.7726, 0.4769], ["O", 0.7176, 0.7999, 0.3251], ["O", 0.9904, 0.4892, 0.3317], ["O", 0.3806, 0.8335, 0.5453], ["O", 0.8835, 0.0092, 0.8484], ["Al", 0.6304, 0.8018, 0.7064], ["O", 0.159, 0.386, 0.6467], ["O", 0.9024, 0.8729, 0.4555], ["Al", 0.0432, 0.7728, 0.8834], ["Al", 0.4084, 0.7974, 0.1423], ["O", 0.0386, 0.8828, 0.9955], ["O", 0.3016, 0.0913, 0.0175], ["O", 0.2338, 0.2219, 0.7874], ["O", 0.3634, 0.0776, 0.2436], ["Al", 0.8532, 0.1106, 0.7394], ["Al", 0.9055, 0.0318, 0.4753], ["O", 0.8074, 0.3514, 0.0185], ["O", 0.3353, 0.6215, 0.5142], ["O", 0.6451, 0.4062, 0.8461], ["O", 0.4514, 0.8519, 0.3015], ["O", 0.5406, 0.1454, 0.9489], ["Ta", 0.967, 0.3393, 0.029], ["O", 0.5241, 0.6858, 0.1742], ["Al", 0.482, 0.5856, 0.047], ["O", 0.1791, 0.1761, 0.552], ["Ta", 0.2805, 0.7914, 0.4202], ["O", 0.2548, 0.9892, 0.69], ["O", 0.0594, 0.7109, 0.1906], ["Ta", 0.3736, 0.8871, 0.7243], ["O", 0.1703, 0.3008, 0.0252], ["O", 0.4767, 0.9394, 0.0976], ["O", 0.9378, 0.4012, 0.5473], ["Ta", 0.0039, 0.3784, 0.6938], ["O", 0.137, 0.757, 0.4877], ["Al", 0.8727, 0.4771, 0.4301], ["O", 0.0055, 0.3476, 0.8741], ["O", 0.4077, 0.942, 0.8679], ["Al", 0.0402, 0.5615, 0.1979], ["O", 0.6568, 0.8501, 0.8511], ["Al", 0.9838, 0.029, 0.9535], ["O", 0.1801, 0.2205, 0.3281], ["O", 0.637, 0.0124, 0.2642], ["N", 0.3728, 0.3258, 0.1906], ["O", 0.3683, 0.2184, 0.4417], ["O", 0.4244, 0.3301, 0.8348], ["O", 0.3042, 0.7462, 0.7757], ["Al", 0.2043, 0.1812, 0.9319], ["Al", 0.8597, 0.6491, 0.7384], ["Al", 0.5739, 0.7428, 0.3091], ["Al", 0.6926, 0.4483, 0.9905], ["O", 0.3935, 0.7222, 0.0119], ["Al", 0.2562, 0.0202, 0.1488], ["O", 0.0228, 0.076, 0.3856], ["N", 0.0339, 0.9931, 0.6006], ["Ta", 0.5633, 0.2534, 0.8293], ["O", 0.5311, 0.9423, 0.6818], ["O", 0.5853, 0.4848, 0.6236], ["O", 0.7098, 0.653, 0.7516], ["Ta", 0.6254, 0.5119, 0.4667], ["Al", 0.4428, 0.0329, 0.9789], ["O", 0.2341, 0.9524, 0.3929], ["O", 0.113, 0.0476, 0.1788], ["Al", 0.6784, 0.1407, 0.3493], ["O", 0.7411, 0.4076, 0.3983], ["O", 0.1071, 0.0764, 0.8744]]}, "run_times": ["r²SCAN and HSE06 on the channel's crystal in our DFT code (4 atoms): 11 s on 16 vCPUs (Intel Xeon).", "melt and quench of the insulator on the channel with PET-MAD, 10 runs (296 atoms): 775 to 1,943 s each on 16 vCPUs (AMD EPYC, Intel Xeon).", "r²SCAN relaxation of the stack in our DFT code, 10 runs (386 atoms): 310 to 658 s each on 16 vCPUs (AMD EPYC, Intel Xeon).", "melt, quench and vibrations of the glass with PET-MAD, on its energy's gradient, 6 runs (117 atoms): 4,032 to 4,172 s each on 4 vCPUs (AMD EPYC).", "r²SCAN relaxation of the glass in our DFT code, 6 runs (117 atoms): 102 to 242 s each on 16 vCPUs (AMD EPYC, Intel Xeon).", "levels of the glass in our DFT code, once with HSE06 and twice with dielectric-dependent PBE0, 6 runs (117 atoms): 168 to 383 s each on 16 vCPUs (AMD EPYC, Intel Xeon)."]}